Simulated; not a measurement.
{"formula": "Zr2NbB6", "space_group": "P6/mmm", "property": "relaxed structure and formation energy", "method": {"name": "r²SCAN", "program": "dft", "known_error": "On alloys and other crystals with few anions or none in our tests, it missed measured formation enthalpies by 0.05 eV per atom and volumes by 1.5% on average. Its competing phases and elements may have used any of our builds. Put on one zero, their energies agreed within 0.13 meV per atom in nine of ten, but about one magnetic run in fifty ended in another state."}, "notes": ["A learned potential took the relaxation's first steps, and DFT finished it. No distortion of lower symmetry was looked for, except any that an order of spins or orbitals brings, so the crystal may be unstable against one.", "The hull is built from a list of measured and predicted phases of these elements, in the same method. Most of those were relaxed by a learned potential and then loosely by DFT, which in a few left the potential's cell as it was.", "In our tests the cohesive energies of 22 transition metals missed by 0.4 eV per atom on average, and a compound carries its elements' errors in proportion.", "The states at the Fermi level are averaged over about 0.1 eV.", "A label such as B1 counts that element's sites, in the structure's order.", "The formation energy is relative to ω-Zr (lower in r²SCAN than its usual form), bcc Nb and α-rhombohedral B."], "structure": {"cell": {"a": 3.144, "c": 10.414}, "sites": [["Zr", "2e", 0, 0, 0.3282], ["Nb", "1a", 0, 0, 0], ["B", "2d", "1/3", "2/3", 0.5], ["B", "4h", "1/3", "2/3", 0.1589]], "relaxed_in": "r²SCAN", "before_relaxation": {"source": "a calculated one, made by putting other elements into a structure from the Materials Project or the Crystallography Open Database and relaxing it with the learned potential PET-OMat", "space_group": "P6/mmm", "cell": {"a": 3.156, "c": 10.392}, "sites": [["Zr", "2e", 0, 0, 0.3288], ["Nb", "1a", 0, 0, 0], ["B", "2d", "1/3", "2/3", 0.5], ["B", "4h", "1/3", "2/3", 0.1599]]}}, "values": {"formation_energy_eV_per_atom": -0.962, "energy_above_hull_meV_per_atom": 2, "cohesive_energy_eV_per_atom": 7.07, "band_gap_eV": 0.0, "states_at_fermi_level_per_eV_per_atom": 0.2, "unenhanced_sommerfeld_coefficient_mJ_per_K2_per_mol_of_atoms": 0.48, "density_g_per_cm3": 6.34, "volume_Å3_per_atom": 9.91, "magnetic_order": "none", "dimensions_of_bonding": 3, "is_polar": false, "nearest_neighbours_Å": {"B–B": 1.82, "Nb–B": 2.46, "Zr–B": 2.53}, "neighbours": {"Zr": "12 B (6 at 2.53 and 6 at 2.55 Å), 7 Zr (6 at 3.14 and 1 at 3.58 Å) and 1 Nb at 3.42 Å", "Nb": "12 B at 2.46 Å, 6 Nb at 3.14 Å and 2 Zr at 3.42 Å", "B1": "3 B at 1.82 Å and 6 Zr at 2.55 Å", "B2": "3 B at 1.82 Å, 3 Nb at 2.46 Å and 3 Zr at 2.53 Å"}, "lowest_mixture_of_other_formulas": [{"formula": "ZrNbB4", "space_group": "P6/mmm", "share_of_atoms": 0.667, "formation_energy_eV_per_atom": -0.914, "structure_is_from": "the Materials Project"}, {"formula": "ZrB2", "space_group": "P6/mmm", "share_of_atoms": 0.333, "formation_energy_eV_per_atom": -1.063, "structure_is_from": "the Materials Project"}], "energy_above_that_mixture_meV_per_atom": 2}, "notes_on_the_results": {"notes": ["Another structure of this formula, one from Alexandria in space group P6/mmm too but with its atoms arranged differently, lies 6 meV per atom above the crystal.", "No lower state came from starting with parallel or opposed spins."]}, "run_times": {"relaxation_and_ground_state": ["The learned potential PET-MAD, first guess at the structure, which DFT may not use (9 atoms): 10 s on 4 vCPUs (Intel Xeon).", "r²SCAN single point, 10 runs: from 4 s (9 atoms, 484 k-points, light settings) to 27 s (18 atoms, 288 k-points, spin-polarised, light settings) on 4 vCPUs, summing to 1.7 min.", "r²SCAN relaxation, 2 runs (9 atoms): 7 s (576 k-points, 6 steps) and 10 s (1,280 k-points, 5 steps) on 4 vCPUs (Intel Xeon 6975P-C).", "r²SCAN single point with band energies (9 atoms, 588 k-points, bands at 212 k-points): 6 s on 16 vCPUs (AMD EPYC).", "Together these used 10 vCPU-minutes."]}}